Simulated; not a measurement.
{"formula": "CaAuInAl", "space_group": "C2/m", "property": "Mössbauer parameters", "of": {"nucleus": "197Au"}, "method": {"name": "r²SCAN", "program": "dft", "known_error": "Those of linear gold(I) were 11 to 38% too small, and those of square-planar gold(III) up to 1.9 mm/s off, most of all where the measured one is near zero."}, "notes": ["Spin–orbit coupling is left out, which can move the gradients at and beside Au and In. In our tests it moved some heavy elements' by next to nothing, and Bi's in Bi₂Se₃ by over half.", "The line was fitted to shifts from −1.47 to +2.45 mm/s, so one outside that range may be further off."], "structure": {"cell": {"a": 10.571, "b": 4.483, "c": 7.342, "beta": 91.34}, "sites": [["Ca", "4i", 0.075, 0, 0.264], ["Au", "4i", 0.2105, 0, 0.7194], ["In", "4i", 0.3609, 0, 0.0513], ["Al", "4i", 0.3651, 0, 0.4439]], "relaxed_in": "r²SCAN", "starting_structure": "a calculated one from the Open Quantum Materials Database"}, "values": {"sites": {"Au": {"isomer_shift_mm_per_s": null, "quadrupole_splitting_mm_per_s": 0.87, "Vzz_1e21_V_per_m2": 7.45, "asymmetry": 0.79, "Vzz_axis": "at 29° to its shortest bond (to Al)"}}}, "ground_state": {"method": "r²SCAN", "program": "dft", "energy_above_hull_meV_per_atom": 31, "magnetic_order": "none"}, "notes_on_the_results": {"notes": ["The parameters are for atoms at rest. Velocities are for the γ ray of 77.3 keV. The splitting has the sign of eQVzz, for the ground level's tabulated quadrupole moment Q of +547 mb (Stone, IAEA, INDC(NDS)-0833, 2021).", "At Au the isomer shift comes out as +4.32 mm/s.", "By Löwdin's projections in the DFT code, Au's d orbitals hold 9.57 electrons, and dxy + dx²−y² − (dxz + dyz)/2 − dz² is +0.02, with z along the axis of Vzz. These counts move charge from anions to cations, so they compare only between sites with like neighbours, and to about 0.03 electron. A positive imbalance makes Vzz more positive, but uneven p orbitals, which aren't counted, often outweigh it.", "The isomer shift is against a source in Pt, from the density at the nucleus by a straight line that is fitted to the measured shifts of 12 sites. It misses those by nearly a fifth of their range, so the shift isn't given as a value."]}, "run_times": {"this_property": ["r²SCAN single point with electric field gradients (8 atoms, 2,304 k-points): 60 s on 16 vCPUs (Intel Xeon).", "r²SCAN single point with electric field gradients on a coarser k-mesh as a check (8 atoms, 1,080 k-points): 2.0 min on 4 vCPUs (Intel Xeon).", "r²SCAN single point (8 atoms, 540 k-points): 21 s on 16 vCPUs (Intel Xeon).", "Together these used 30 vCPU-minutes."]}}